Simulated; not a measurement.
{"formula": "Ba4TiN4", "space_group": "P-1", "property": "point defect", "of": {"defect": "C on N's site", "site": ["N", "2i", 0.0755, 0.6388, 0.1373]}, "method": {"name": "r²SCAN supercell at one k-point, searched from several starting structures in PBEsol, relaxed in VASP, given its energies by single points in our DFT code, corrected for its size, and set against HSE06's band edges", "program": "VASP 6.6.1 for the supercells' structures, with our DFT code for their energies, our DFT code for the band edges and the permittivity, and pydefect 0.10.1 for the correction", "known_error": "Twenty-four acceptors' levels were 0.26 eV from measured ones on average, and mostly too deep; formation energies were 0.5 eV off for Schottky and Frenkel pairs, nearly all in halides, and a like calculation of neutral oxygen vacancies was 0.8 eV off. All those tests but the oxygen vacancies' had VASP's energies for the supercells, and not our DFT code's. The cells weren't relaxed again in our DFT code, which would usually change the energies only slightly. A capture's relaxation and emission peak are more sensitive to that."}, "notes": ["Only the nearest neighbours are listed, so longer bonds may be left out.", "The remaining notes are on the crystal's structure and ground state.", "The gap in r²SCAN is typically 20 to 30% too narrow, by our tests."], "caution": "Some of these results are doubtful; see the notes after them.", "values": {"host_band_gap_eV": 1.67, "stable_charges": null, "transition_levels": [{"charges": "+3/+2", "above_valence_band_eV": null, "below_conduction_band_eV": null}, {"charges": "+2/0", "above_valence_band_eV": null, "below_conduction_band_eV": null}, {"charges": "0/-1", "above_valence_band_eV": null, "below_conduction_band_eV": null}], "formation_energy_with_fermi_level_at_valence_band_top_eV": {"+3": null, "+2": 2.79, "+1": null, "0": 4.4, "-1": 5.4}, "formation_energy_with_fermi_level_in_mid_gap_eV": null, "growth_for_these_energies": {"chemical_potentials_from_elements_at_0_K_eV": {"C": -1.75, "N": -0.74}, "in_equilibrium_with": ["the phases into which the crystal would decompose, in its place", "solid Ba₁₂N₇ from our own calculations", "solid BaN₂ from the Materials Project", "solid Ba₄(CN₂)N₂ from the Materials Project"]}, "unpaired_electrons": {"+3": null, "+2": 1, "0": 1, "-1": 0}, "capture_of_a_carrier": {"charge_before": -1, "captures": "hole", "zero_phonon_line_eV": 1.0, "relaxation_energy_eV": 0.35, "mean_phonon_energy_meV": 47, "huang_rhys_factor": 7.3, "classical_barrier_to_nonradiative_capture_eV": 0.31, "emission_peak_if_radiative_eV": 0.65, "emission_width_at_300_K_eV": 0.35}}, "structure": {"cell": {"a": 6.716, "b": 6.79, "c": 9.646, "alpha": 72.2, "beta": 79.42, "gamma": 66}, "sites": [["Ba", "2i", 0.2114, 0.005, 0.0617], ["Ba", "2i", 0.2471, 0.7304, 0.4604], ["Ba", "2i", 0.2697, 0.0766, 0.6542], ["Ba", "2i", 0.2914, 0.5245, 0.8797], ["Ti", "2i", 0.2312, 0.3381, 0.2562], ["N", "2i", 0.035, 0.1746, 0.3177], ["N", "2i", 0.0755, 0.6388, 0.1373], ["N", "2i", 0.4004, 0.3141, 0.4113], ["N", "2i", 0.4591, 0.1807, 0.1267]], "relaxed_in": "r²SCAN", "starting_structure": "a calculated one from the Materials Project"}, "ground_state": {"method": "r²SCAN", "program": "our DFT code", "energy_above_hull_meV_per_atom": 44, "magnetic_order": "none"}, "notes_on_the_results": {"notes": ["Charges from +3 to −1 were calculated, in a supercell of 54 atoms whose images lie 10.7 Å apart. There, at one mean-value k-point, away from Γ, VASP relaxed 20 defect structures with PBEsol, and then, with r²SCAN, the best at each charge that the defect held. A relaxation stops, often at its first step in the second functional, once it is predicted to gain under 4 meV more in the first or 8 meV in the second, and that gain is counted. One that runs out of steps may have up to 50 meV left. The size correction (after Kumagai and Oba) uses a static permittivity of 21 to 31 by axis. Of three sites it is on the one that is lowest at a charge of −1, by 0.14 and 0.30 eV in PBEsol. Its other charges were started only there, and on another site its levels may differ. Of the four sites that N has, only three were calculated.", "Aligned by the mean electrostatic potential, HSE06's valence-band top lies 0.43 eV below r²SCAN's, and its conduction-band bottom 0.16 eV above r²SCAN's, whose gap is 1.09 eV with the supercell's settings. Unless it is said below, a deep level stays put while those edges move, so its depth changes by that edge's shift.", "The formation energies and levels are from single points in our DFT code with r²SCAN, at the same k-point, on the structures that VASP relaxed: the perfect cell's and the defect's at charges of +3, +2, +1, 0 and −1, and also as the trapped hole distorts it. The elements' energies are our DFT code's too, as the chemical potentials are. The structures, the spins, the orbitals that decide which states count and the relaxation that follows a capture are VASP's. So are r²SCAN's own gap and band edges above.", "At a charge of −1, it has 1 Ti at 2.06 Å and 3 Ba at 2.87 to 2.91 Å, where N had 1 Ti at 1.96 Å and 3 Ba at 2.80 to 2.84 Å. At a charge of 0, with one unpaired electron and 54% of the atoms' spin on one C, it has 1 Ti at 2.12 Å and 3 Ba at 2.83 to 3.02 Å, where N had 1 Ti at 1.96 Å and 3 Ba at 2.80 to 2.84 Å. At a charge of +2, with one unpaired electron and 62% of the atoms' spin on one Ti, it has 1 N at 1.29 Å and 3 Ba at 2.76 to 3.00 Å, where N had 1 Ti at 1.96 Å and 3 Ba at 2.80 to 2.84 Å (of which 1 Ti is now 2.24 Å away), and lies 0.9 Å off the site, and one N atom has moved 1.3 Å towards the defect's site. At a charge of +3, it has 1 N at 1.31 Å and 3 Ba at 2.78 to 3.00 Å, where N had 1 Ti at 1.96 Å and 3 Ba at 2.80 to 2.84 Å (of which 1 Ti is now 2.19 Å away), and lies 0.8 Å off the site, and one N atom has moved 1.3 Å towards the defect's site.", "By these energies the crystal can't form from N₂ at 1000 K and 1 bar (−1.03 eV for N), so, of the growths that its competing phases allow, the one that needs the least of that gas is taken, whether or not it is the best. These energies put the crystal 44 meV per atom above its competing phases of other formulas, so it is taken as level with them, which narrows the chemical potentials' range or fixes them.", "At a charge of −1 the defect can capture a hole from the valence-band top, which frees 1.00 eV. The atoms then move, by 2.6 amu^½ Å in mass-weighted distance, and give 0.35 eV to phonons, so the emission peaks at 0.65 eV. Of that relaxation, 0.19 eV is the correction for the cell's size, mostly for the ions' polarisation beyond it. The motion and its forces are only those within the cell. By the forces that set off that motion, the phonons' mean energy is 47 meV, and so the Huang–Rhys factor is 7.3. That makes the band 0.30 eV wide at half its height in the cold, and 0.35 eV at 300 K. The two states' parabolas cross 0.31 eV up, which is the classical barrier to capture without light. Any error in HSE06's gap passes into these energies. Stiff modes rule the phonons' mean energy, so the Huang–Rhys factor is a lower bound. In our tests in GaN, this method's emission peaks were 0.15 to 0.9 eV too low.", "With two or more holes, this defect may have a lower structure than the search found, since the atoms around it can then bond or move in more ways than were tried. So the values that this is likeliest to change aren't given, and the others are for the structures that were found."]}, "run_times": {"this_property": ["Our DFT code, r²SCAN single point (18 atoms, 24 k-points): 18 s on 4 vCPUs (Intel Xeon).", "Our DFT code, HSE06 single point with band energies (18 atoms, 48 k-points, bands at 1 k-point): 2.6 min on 32 vCPUs (Intel Xeon).", "Our DFT code, r²SCAN single point with band energies (18 atoms, 60 k-points, bands at 4 k-points): 10 s on 16 vCPUs (Intel Xeon).", "Our DFT code, r²SCAN DFPT Γ-point phonons, permittivity and Born charges with their ground state (18 atoms, 75 k-points, further k-points of its own for the field's response): 91 s on 16 vCPUs (AMD EPYC).", "pydefect, finite-size charge corrections, 30 runs: 2 to 5 s each on 4 vCPUs, summing to 1.9 min.", "Our DFT code, r²SCAN single point, 7 runs (54 atoms, 1 k-point): from 14 s (charged cell) to 45 s (spin-polarised, charged cell) on 4 vCPUs (Intel Xeon), summing to 3.0 min.", "Our DFT code, r²SCAN single point with band energies (18 atoms, 60 k-points, bands at 13 k-points): 21 s on 4 vCPUs (Intel Xeon).", "Its runs, timed or not, include those on the perfect crystal, and any on an element, but not those behind its hull of competing phases."]}}